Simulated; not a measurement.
{"formula": "NdAlO3", "space_group": "R-3c", "property": "the electronic and static permittivities, Born charges and optical vibrations at Γ", "method": {"name": "the dielectric response, starting from the crystal as relaxed in LDA", "program": "our DFT code", "run_in": "LDA", "as_run": ["Our DFT code calculated the response to a field and the vibrations at Γ by perturbation theory in LDA, for the relaxed crystal."], "by_quantity": ["birefringence: LDA, of the electrons alone, at long wavelengths; in size", "refractive index: LDA, of the electrons alone, at long wavelengths"], "in_general": "Perturbation theory gives the electronic permittivity and, except in most magnets, the Born charges. Where it can't take the ground state's functional, another stands in. Harmonic vibrations give the ions' part. Against measurements, r²SCAN's electronic permittivity was typically 5% off (HSE06's 2%), at worst 31% high or 66% low, and the top frequency 3%. Across 120 crystals, r²SCAN's static permittivity was typically 4% off below 20, and 21% above. Our DFT code gives the electrons' response and force constants. A repeat uses VASP. Our own scripts take slopes where runs give only forces or Berry phases, impose symmetry and sum rules, find the modes, and apply Gonze and Lee's formulas.", "caveats": ["Our PAW files hold the 4f electrons of Nd in the core, as those of a trivalent ion, so its 4f moments and levels are left out unless a method treats that shell by name."]}, "notes": ["Our DFT code calculated the response to a field and the vibrations at Γ by perturbation theory in LDA, for the relaxed crystal."], "values": {"electronic_permittivity": 4.59, "static_permittivity": 22.8, "refractive_index": 2.142, "birefringence": 0.029, "lowest_optical_vibration_at_Γ_in_cm⁻¹": 51, "highest_vibration_at_Γ_without_the_longitudinal_shift_in_cm⁻¹": 780, "highest_vibration_at_Γ_with_the_longitudinal_shift_in_cm⁻¹": 780}, "structure": {"cell": {"a": 5.277, "c": 12.741}, "sites": [["Nd", "6a", 0, 0, 0.25], ["Al", "6b", 0, 0, 0], ["O", "18e", 0.4507, 0, 0.25]], "relaxed_in": "LDA", "starting_structure": "a calculated one from the Materials Project"}, "notes_on_the_results": {"notes": ["Electronic permittivity ε∞, with the ions held: 4.63 in the plane of a and b and 4.51 along c, with a mean of 4.59. Well below the gap and above the vibrations, the mean gives a refractive index of 2.142, and the birefringence is 0.029, with the lower index for a field along c.", "Born charges in e, as means over directions: Nd +4.23, Al +2.94, O −2.39.", "Static permittivity, with the ions free and the cell held: 19.3 in the plane of a and b and 29.6 along c, with a mean of 22.8. Of the 18.2 that the ions add to the mean, 7.08 comes from the vibration at 157 cm⁻¹ (kinetic energy 55% O, 33% Nd and 12% Al), 6.41 from that at 207 cm⁻¹ (54% O, 30% Nd and 16% Al) and 3.02 from that at 442 cm⁻¹ (56% Al and 44% O). The polar vibrations' mean frequency, weighted by what each adds and taken over inverse squares, is 199 cm⁻¹.", "Optical vibrations at Γ, without the longitudinal shift, run from 51 to 780 cm⁻¹, and number 27. The lowest one's kinetic energy is 84% O and 16% Nd, and the highest one's 100% O. With the field that a long polar wave brings, the polar vibrations reach 767 cm⁻¹ at most, so the highest frequency is still the 780 of one that isn't polar."]}, "run_times": {"this_calculation": ["Our DFT code, LDA DFPT Γ-point phonons, permittivity and Born charges with their ground state (10 atoms, 108 k-points, 144-point k-mesh for the field's response in a reduced basis): 77 s on 4 vCPUs (AMD EPYC)."]}}